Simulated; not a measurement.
{"formula": "K2TaTe3O12", "space_group": "R-3m", "property": "plasma frequency and Fermi velocity", "method": {"name": "r²SCAN", "program": "The DFT code and BoltzTraP2 26.3.1", "known_error": "In our tests on 28 metals, its plasma frequencies missed the measured ones by 13% in the median and were mostly too high, most of all in the magnets Fe and FeSn, at 1.7 and 2.6 times the measured."}, "notes": ["BoltzTraP2 interpolated the bands from 85 irreducible k-points. The sums over the Fermi surface are at 300 K, without spin–orbit coupling. The plasma frequency is Drude's, unscreened. All electrons are taken to have one mean free path λ, which isn't calculated. Correlations that make electrons heavier are left out."], "caution": "The crystal's structure or ground state is in some doubt; see the notes after the results.", "structure": {"cell": {"a": 7.279, "c": 17.858}, "sites": [["K", "6c", 0, 0, 0.3724], ["Ta", "3a", 0, 0, 0], ["Te", "9d", 0.5, 0, 0.5], ["O", "18h", 0.13, 0.87, 0.9382], ["O", "18h", 0.1306, 0.8694, 0.19]], "relaxed_in": "r²SCAN", "starting_structure": "a calculated one from the Alexandria database"}, "values": {"plasma_frequency_eV": 1.88, "rms_fermi_velocity_1e5_m_per_s": 3.74, "resistivity_times_mean_free_path_1e-16_ohm_m2": 54.7, "lowest_plasma_frequency_eV": 1.78, "highest_plasma_frequency_eV": 1.93, "resistivity_times_mean_free_path_along_best_axis_1e-16_ohm_m2": 48.5, "resistivity_times_mean_free_path_along_worst_axis_1e-16_ohm_m2": 58.4}, "ground_state": {"method": "r²SCAN", "program": "dft", "energy_above_hull_meV_per_atom": 26, "magnetic_order": "none"}, "notes_on_the_results": {"notes": ["The plasma frequency is 1.93 eV in the ab plane and 1.78 along c, with a root mean square of 1.88. On their own k-mesh, these sums have 0.15 states per eV and atom at the Fermi level.", "The resistivity times λ is 58.4 × 10⁻¹⁶ Ω m² in the ab plane and 48.5 along c, with a harmonic mean of 54.7.", "The remaining notes are on the crystal's structure and ground state.", "The ground state's Fermi level lies about 1.2 eV above a gap of about 1.8 eV, with 1 electron between them for every 18 atoms.", "By the formula's charges, its Te has a partly filled s shell, so in the real crystal those ions may split into two valences and open a gap. In our tests BaBiO₃, SrBiO₃ and BiO₂ were metals with one Bi site, but had gaps in lower forms with two."]}, "run_times": {"this_property": ["r²SCAN single point with band energies, 3 runs (18 atoms, 6×6×6 k-mesh): from 10 s (bands at 44 k-points) to 66 s (bands at 320 k-points) on 16 vCPUs, summing to 94 s.", "BoltzTraP2, band interpolation and Boltzmann transport, 2 runs (18 atoms, 1 band): 2 s (44 irreducible k-points) and 2 s (85 irreducible k-points) on 4 vCPUs (AMD EPYC).", "Together these used 25 vCPU-minutes."]}}